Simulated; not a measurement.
{"formula": "W3NiRh4", "space_group": "I4/mmm", "property": "plasma frequency and Fermi velocity", "method": {"name": "r²SCAN", "program": "The DFT code and BoltzTraP2 26.3.1", "known_error": "In our tests on 28 metals, its plasma frequencies missed the measured ones by 13% in the median and were mostly too high, most of all in the magnets Fe and FeSn, at 1.7 and 2.6 times the measured."}, "notes": ["BoltzTraP2 interpolated the bands from 456 irreducible k-points. The sums over the Fermi surface are at 300 K, without spin–orbit coupling. The plasma frequency is Drude's, unscreened. All electrons are taken to have one mean free path λ, which isn't calculated. Correlations that make electrons heavier are left out."], "structure": {"cell": {"a": 3.85, "c": 15.123}, "sites": [["W", "2a", 0, 0, 0], ["W", "4e", 0, 0, 0.2539], ["Ni", "2b", 0, 0, 0.5], ["Rh", "8g", 0, 0.5, 0.1206]], "relaxed_in": "r²SCAN", "starting_structure": "a calculated one from the Alexandria database"}, "values": {"plasma_frequency_eV": 3.98, "rms_fermi_velocity_1e5_m_per_s": 3.65, "resistivity_times_mean_free_path_1e-16_ohm_m2": 13.0, "lowest_plasma_frequency_eV": 2.79, "highest_plasma_frequency_eV": 4.46, "resistivity_times_mean_free_path_along_best_axis_1e-16_ohm_m2": 10.6, "resistivity_times_mean_free_path_along_worst_axis_1e-16_ohm_m2": 23.4}, "ground_state": {"method": "r²SCAN", "program": "dft", "energy_above_hull_meV_per_atom": 63, "magnetic_order": "none"}, "notes_on_the_results": {"notes": ["The plasma frequency is 4.46 eV in the ab plane and 2.79 along c, with a root mean square of 3.98. On their own k-mesh, these sums have 0.64 states per eV and atom at the Fermi level.", "The resistivity times λ is 10.6 × 10⁻¹⁶ Ω m² in the ab plane and 23.4 along c, with a harmonic mean of 13.0."]}, "run_times": {"this_property": ["r²SCAN single point with band energies, 2 runs (8 atoms, 400 k-points): 13 s (bands at 72 k-points) and 20 s (bands at 161 k-points) on 4 vCPUs (AMD EPYC).", "r²SCAN single point with band energies, 3 runs (8 atoms, 400 k-points): from 11 s (bands at 320 k-points) to 15 s (bands at 456 k-points) on 16 vCPUs (AMD EPYC), summing to 39 s.", "BoltzTraP2, band interpolation and Boltzmann transport, 3 runs (8 atoms, 8 bands): from 3 s (72 irreducible k-points) to 6 s (456 irreducible k-points) on 4 vCPUs (AMD EPYC), summing to 13 s.", "Together these used 13 vCPU-minutes."]}}